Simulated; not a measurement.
{"formula": "Rb5AgBi2", "space_group": "P6_3/mmc", "property": "orbital make-up of the electronic states", "method": {"name": "r²SCAN+rVV10, with Löwdin's projections of the states", "program": "our DFT code", "known_error": "In our tests on 61 crystals, our DFT code and VASP agreed within 0.05 eV on a centre and 1 point on a share nine times in ten, but another choice of orbitals often changes a share by 10 to 60% of itself, and typically moves a centre by 0.1 eV, or by 0.3 for an early metal's d and 0.7 for a metal's p."}, "notes": ["Our DFT code projects the states on free atoms' orbitals, made orthogonal by Löwdin's method, and our own script averages over energy, so counts and shares are approximate.", "A shell's centre is the mean energy of the middle 80% of its filled states, over all its element's atoms, and its marks are the means around their 10% and 90% points. Its count includes its share of the bonds, so a formally empty shell has one too.", "Energies are from the valence-band top, and states are counted down to −12 eV, or −17 for Rb 4p, Bi 6s and Bi 6p. A shell may have gaps between its marks, so its centre is a mean and needn't be a level. Weight in a distant band can pull a mark far out, and the centre too.", "The shares of the highest filled and the lowest empty state are means over any states that are degenerate with them. Those within 0.3 eV can differ, since a flatter band nearby can outweigh that state.", "These states are calculated without spin–orbit coupling, which would split Bi 6p and Rb 4p, and could mix or swap the make-up of the band edges.", "The remaining notes are on the crystal's structure and ground state.", "With spin–orbit coupling a gap in r²SCAN+rVV10 is usually too narrow, so it needn't be nearer the real one than the gap without."], "caution": "Some of these results are doubtful; see the notes after them.", "structure": {"cell": {"a": 6.291, "c": 21.394}, "sites": [["Rb", "2c", "1/3", "2/3", 0.25], ["Rb", "4e", 0, 0, 0.1504], ["Rb", "4f", "1/3", "2/3", 0.0509], ["Ag", "2d", "1/3", "2/3", 0.75], ["Bi", "4f", "1/3", "2/3", 0.6218]], "relaxed_in": "r²SCAN+rVV10", "starting_structure": "a calculated one, made by putting other elements into a structure from the Materials Project or the Crystallography Open Database and relaxing it with the learned potential PET-OMat"}, "values": {"filled_shells": {"Rb 4p": {"electrons_per_atom": 6.0, "centre_eV": -12.37, "lower_mark_eV": -12.8, "upper_mark_eV": -12.2}, "Ag 4d": {"electrons_per_atom": 9.9, "centre_eV": -4.06, "lower_mark_eV": -4.2, "upper_mark_eV": -3.9}, "Bi 6s": {"electrons_per_atom": 1.8, "centre_eV": -9.49, "lower_mark_eV": -9.7, "upper_mark_eV": -8.8}, "Bi 6p": {"electrons_per_atom": 4.6, "centre_eV": -0.7, "lower_mark_eV": -2.2, "upper_mark_eV": -0.1}}, "shares_within_0.3_eV_of_the_valence_band_top_percent": {"Bi 6p": 88, "Ag 4d": 3, "the rest": 9}, "shares_within_0.3_eV_of_the_conduction_band_bottom_percent": {"Bi 6s": 15, "Bi 6p": 14, "Ag 4d": 2, "the rest": 68}, "shares_of_the_highest_filled_state_percent": {"Bi 6p": 92, "Ag 4d": 3, "the rest": 5}, "shares_of_the_lowest_empty_state_percent": {"Bi 6s": 18, "Bi 6p": 4, "Ag 4d": 3, "the rest": 76}}, "ground_state": {"method": "r²SCAN+rVV10", "program": "our DFT code", "energy_above_hull_meV_per_atom": 18, "magnetic_order": "none"}, "notes_on_the_results": {"notes": ["The highest energy at which Rb 4p holds most of the states is −12.12 eV, and the next band begins 2.35 eV above that.", "The rest of the states lies in shells that aren't named, such as most elements' outer s, or in no orbital, as between the atoms. At the conduction-band bottom it is so large that the named shells are a poor description. Most metals' empty p shells aren't projected on, so their neighbours' counts and shares take in part of that weight.", "The remaining notes are on the crystal's structure and ground state.", "The crystal lies 18 meV per atom above another structure of this formula, one from Alexandria in space group R-3m.", "In r²SCAN+rVV10, a gap as narrow as this crystal's is often half the real one, or less.", "Spin–orbit coupling takes the ground state's density of states at the Fermi level from 0.00 to 0.04 per eV per atom."]}, "run_times": {"this_property": ["Our DFT code, r²SCAN+rVV10 single point with density of states (16 atoms, 108 k-points, 300-point k-mesh for the density of states): 28 s on 16 vCPUs (Intel Xeon)."]}}